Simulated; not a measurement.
{"formula": "BaCaNb4O12", "space_group": "P4/mmm", "property": "band gap under pressure", "method": {"name": "r²SCAN, from cells of slightly less and more volume with the shape and atoms relaxed, at 0 K", "program": "dft", "known_error": "In our tests of r²SCAN on nine mostly stiff crystals without moments, the gap's dE/d ln V was on average 1.0 eV from the measured one and its dE/dP 7 meV per GPa, though a soft crystal's error per GPa can be many times that."}, "notes": ["The remaining notes are on the crystal's structure and ground state.", "The gap in r²SCAN is typically 20 to 30% too narrow, by our tests."], "caution": "Some of these results are doubtful; see the notes after them.", "structure": {"cell": {"a": 5.607, "c": 7.923}, "sites": [["Ba", "1a", 0, 0, 0], ["Ca", "1d", 0.5, 0.5, 0.5], ["Nb", "4i", 0, 0.5, 0.2533], ["O", "2e", 0, 0.5, 0.5], ["O", "2f", 0, 0.5, 0], ["O", "8r", 0.253, 0.253, 0.2574]], "relaxed_in": "r²SCAN", "starting_structure": "a calculated one from the Materials Project"}, "values": {"gap_slope_with_pressure_meV_per_GPa": null, "gap_slope_with_log_volume_eV": null, "least_direct_gap_slope_with_log_volume_eV": null, "hydrostatic_bulk_modulus_GPa": null}, "ground_state": {"method": "r²SCAN", "program": "dft", "energy_above_hull_meV_per_atom": 113, "band_gap_eV": 1.9, "magnetic_order": "none"}, "notes_on_the_results": {"notes": ["Under pressure the structure rearranges, with atoms moving by up to 0.14 Å, so the numbers that follow may be far off, and don't count as results. With 2% less and more volume (steps of 0.02 in ln V), and the shape and atoms relaxed, the pressure changes by +3.55 and −3.95 GPa, which is a bulk modulus of 187 GPa. Each 1% of volume changes a by 0.36% and c by 0.28%. The r²SCAN gap changes by +10 meV when squeezed and by −48 meV when stretched. Those make no single slope. The squeezed side alone gives a dE/d ln V of −0.48 eV and the stretched side −2.41, and neither counts as a result. The least direct gap is given no slope, since the cell folds the bands of a smaller one.", "Its elastic constants didn't settle whether the structure is mechanically stable, and these results are for it with its symmetry kept.", "The remaining notes are on the crystal's structure and ground state.", "The crystal's relaxation began in space group Cmmm with 18 atoms in the primitive cell, and ended within 0.03 Å of the higher symmetry of space group P4/mmm."]}, "run_times": {"this_property": ["r²SCAN relaxation in a fixed cell, 8 runs (18 atoms, 150 k-points): from 9 s (2 steps) to 20 s (6 steps) on 16 vCPUs, summing to 1.7 min.", "r²SCAN single point with band energies, 3 runs (18 atoms, 32 k-points, bands at 40 k-points): 28 to 29 s each on 4 vCPUs (Intel Xeon), summing to 86 s.", "Together these used 33 vCPU-minutes."]}}